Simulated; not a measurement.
{"formula": "Sr3Co2O5Cl2", "space_group": "Imm2", "property": "surface energy and band edges", "of": {"face": "(0 1 1)", "terminations": ["CoO, with O at 0.42 Å beneath it as cut", "Cl, with Sr at 0.53 Å, O at 0.74 Å, Sr at 1.09 Å, O at 1.43 Å, Sr at 1.68 Å, Cl at 2.20 Å, CoO at 2.66 Å and O at 2.85 Å beneath it as cut"]}, "method": {"name": "r²SCAN+U (U = 2.3 eV on Co) on a slab", "program": "dft"}, "notes": ["The cut breaks 12.1 Sr–O (2.53 to 2.84 Å), 8.1 Sr–Cl (3.01 Å), 4.0 Co–O (1.88 Å) and 2.0 Co–Cl (3.02 Å) bonds per nm², for the two new faces together.", "The slab's two sides differ, so its energy and stress are their means, and any pair of numbers is in the order of the terminations.", "In the slab's middle, the orbitals that have a U started from the crystal's own filling. Near its faces they went on from a thinner slab's, which had started from that too. The free atoms were slightly shaken. The outer ions' other fillings weren't searched, and one may lie lower.", "The slab is bare and stoichiometric. A learned potential (PET-OMat) chose its cut and starting positions, from which r²SCAN+U relaxed it, with its middle held.", "The remaining notes are on the crystal's structure and ground state.", "In our tests on oxides, the gap in r²SCAN with a U missed measured ones by 0.5 eV on average, and was about as often too wide as too narrow.", "r²SCAN+U can choose the wrong magnetic order, or give one to a crystal that really has none.", "With a U, an order of the d orbitals can distort a crystal far more than it really does."], "caution": "Some of these results are doubtful; see the notes after them.", "values": {"mean_surface_energy_J_per_m2": null, "ionisation_energy_eV": null, "electron_affinity_eV": null}, "structure": {"cell": {"a": 4.075, "b": 23.987, "c": 3.76}, "sites": [["Sr", "2a", 0, 0, 0], ["Sr", "4d", 0, 0.1552, 0.0044], ["Co", "4d", 0, 0.4218, 0.0071], ["O", "2b", 0, 0.5, 0.973], ["O", "4d", 0, 0.0847, 0.5039], ["O", "4d", 0, 0.4076, 0.4985], ["Cl", "4d", 0, 0.2961, 0.0031]], "relaxed_in": "r²SCAN+U (U = 2.3 eV on Co)", "starting_structure": "a measured one from the Crystallography Open Database", "slab": {"atoms": 120, "thickness_A": 18.6, "surface_cell": {"a": 8.15, "b": 12.31, "gamma": 99.5}}}, "ground_state": {"method": "r²SCAN+U", "program": "dft", "energy_above_hull_meV_per_atom": 16, "magnetic_order": "antiferromagnetic"}, "notes_on_the_results": {"notes": ["Those differ slightly, which adds to the error of any difference between the runs, and can by itself fail a check.", "The slab, or the cell that it's set against, may not have kept the crystal's state of spins and orbitals. So its figures are unreliable, and none is given as a value.", "The remaining notes are on the crystal's structure and ground state.", "The crystal's relaxation began in space group I4/mmm with 12 atoms in the primitive cell, and didn't keep that symmetry."], "on_the_method": {"known_error": "None applies, since it gives no value."}}, "run_times": {"this_property": ["The learned potential PET-OMat, first guess at the structure, which DFT may not use (24 atoms): 9 s on 4 vCPUs (AMD EPYC).", "The learned potential PET-OMat, screening and relaxations of candidate slabs, 5 runs: from 86 s (at most 96 atoms, 1 face) to 6.8 min (at most 96 atoms, 11 faces) on 16 vCPUs (AMD EPYC), summing to 17 min.", "r²SCAN+U single point, with its SCF unconverged, 4 runs (spin-polarised, cell with vacuum): from 33 min to 55 min (both of those: 120 atoms, 6 k-points) on 32 vCPUs (Intel Xeon), summing to 2.7 h.", "r²SCAN+U single point, with its SCF unconverged, 2 runs (96 atoms, 8 k-points, spin-polarised, cell with vacuum): 2.5 to 6.2 h each on 16 vCPUs (Intel Xeon).", "r²SCAN+U single point, out of memory, 3 runs (spin-polarised, cell with vacuum): from 5 s (120 atoms, 6 k-points) to 8 s (96 atoms, 8 k-points) on 32 vCPUs, summing to 19 s.", "r²SCAN+U single point, 2 runs (spin-polarised, cell with vacuum): 27 min (96 atoms, 8 k-points) and 2.3 h (120 atoms, 6 k-points) on 32 vCPUs (Intel Xeon).", "r²SCAN+U single point, 12 runs (spin-polarised): from 11 s (24 atoms, 40 k-points) to 28 min (120 atoms, 6 k-points, cell with vacuum) on 16 vCPUs, summing to 75 min.", "r²SCAN+U single point (120 atoms, 35 k-points, spin-polarised, cell with vacuum): 86 min on 32 vCPUs (Intel Xeon).", "r²SCAN+U relaxation in a fixed cell, 7 runs (spin-polarised): from 55 s (24 atoms, 42 k-points, 6 steps) to 26 min (120 atoms, 6 k-points, cell with vacuum, 13 steps) on 16 vCPUs (Intel Xeon), summing to 62 min.", "r²SCAN+U single point with band energies, 3 runs (spin-polarised): from 10 s (24 atoms, 24 k-points, bands at 1 k-point) to 18 min (120 atoms, 6 k-points, bands at 17 k-points, cell with vacuum) on 16 vCPUs, summing to 29 min.", "HSE06 single point with band energies (24 atoms, 24 k-points, bands at 4 k-points, spin-polarised): 2.2 min on 16 vCPUs (Intel Xeon).", "HSE06 single point, with its SCF unconverged, 2 runs (72 atoms, 2 k-points, spin-polarised, cell with vacuum): 11 to 18 min each on 32 vCPUs (Intel Xeon).", "Together these used 424 vCPU-hours.", "These runs were for 6 cuts of its faces together."]}}